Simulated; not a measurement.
{"formula": "K3AgF4", "space_group": "I4/mmm", "property": "Bader charges", "method": {"name": "r²SCAN, with Bader's analysis of the density", "program": "our DFT code", "known_error": "In our tests on over 100 crystals, our DFT code's and VASP's mean charges of an element differed by 0.01 e in the median, and by about 0.3 e at most, in perchlorates, where our DFT code's match a calculation with all the electrons."}, "notes": ["A Bader charge is not an oxidation state: in a salt it's usually smaller, and in an alloy it also counts how the atoms share the space.", "Our own script averages the atoms' charges, and gives any maximum of the density on a bond between two like atoms of a non-metal or metalloid to those atoms.", "The remaining notes are on the crystal's structure and ground state.", "r²SCAN puts Cu's and Ag's filled d levels too high, so such a compound's gap is typically 1 to 2 eV too narrow, and can close."], "structure": {"cell": {"a": 5.236, "c": 10.306}, "sites": [["K", "2a", 0, 0, 0], ["K", "4d", 0, 0.5, 0.25], ["Ag", "2b", 0, 0, 0.5], ["F", "4c", 0, 0.5, 0], ["F", "4e", 0, 0, 0.268]], "relaxed_in": "r²SCAN", "starting_structure": "a calculated one from the Alexandria database"}, "values": {"mean_charges_e": {"K": 0.87, "Ag": 0.72, "F": -0.83}, "mean_basin_volumes_Å3": {"K": 18.7, "Ag": 21.3, "F": 16.0}}, "ground_state": {"method": "r²SCAN", "program": "our DFT code", "energy_above_hull_meV_per_atom": 23, "magnetic_order": "none"}, "run_times": {"this_property": ["Our DFT code, r²SCAN single point with Bader charges (8 atoms, 245 k-points): 5 s on 4 vCPUs (Intel Xeon)."]}}